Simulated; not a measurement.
{"formula": "C13H12N2O2", "space_group": "Cc", "property": "Bader charges", "method": {"name": "r²SCAN+rVV10, with Bader's analysis of the density", "program": "our DFT code", "known_error": "In our tests on over 100 crystals, our DFT code's and VASP's mean charges of an element differed by 0.01 e in the median, and by about 0.3 e at most, in perchlorates, where our DFT code's match a calculation with all the electrons."}, "notes": ["Sites are numbered by element in the order of the structure's list, and are given only where an element's atoms differ by 0.05 e or more.", "A Bader charge is not an oxidation state: in a salt it's usually smaller, and in an alloy it also counts how the atoms share the space.", "Our own script averages the atoms' charges, and gives any maximum of the density on a bond between two like atoms of a non-metal or metalloid to those atoms.", "The remaining notes are on the crystal's structure and ground state.", "In a crystal of molecules, the gap in r²SCAN+rVV10 was typically 35 to 45% narrower than by G₀W₀ in our tests."], "structure": {"cell": {"a": 11.477, "b": 8.603, "c": 11.386, "beta": 102.93}, "sites": [["C", "4a", 0, 0.0105, 0], ["C", "4a", 0.0127, 0.2919, 0.4187], ["C", "4a", 0.0843, 0.0958, 0.5563], ["C", "4a", 0.1296, 0.4708, 0.9498], ["C", "4a", 0.2192, 0.1071, 0.3121], ["C", "4a", 0.228, 0.2153, 0.2238], ["C", "4a", 0.317, 0.018, 0.3667], ["C", "4a", 0.3358, 0.2314, 0.1882], ["C", "4a", 0.3547, 0.2788, 0.7275], ["C", "4a", 0.4207, 0.4614, 0.8956], ["C", "4a", 0.4243, 0.0333, 0.33], ["C", "4a", 0.4271, 0.3124, 0.8508], ["C", "4a", 0.4336, 0.1401, 0.2404], ["H", "4a", 0.0168, 0.3505, 0.711], ["H", "4a", 0.1206, 0.4393, 0.0405], ["H", "4a", 0.1518, 0.0644, 0.6357], ["H", "4a", 0.1384, 0.3659, 0.8992], ["H", "4a", 0.1354, 0.0909, 0.3385], ["H", "4a", 0.1508, 0.2856, 0.1843], ["H", "4a", 0.2095, 0.4585, 0.4567], ["H", "4a", 0.1971, 0.3188, 0.6248], ["H", "4a", 0.3105, 0.0618, 0.9387], ["H", "4a", 0.3443, 0.3153, 0.1192], ["H", "4a", 0.3559, 0.4585, 0.3445], ["H", "4a", 0.4964, 0.3731, 0.535], ["O", "4a", 0.2478, 0.3461, 0.7079], ["O", "4a", 0.3913, 0.2046, 0.6522], ["N", "4a", 0.0251, 0.4431, 0.3857], ["N", "4a", 0.0893, 0.2425, 0.519]], "relaxed_in": "r²SCAN+rVV10", "starting_structure": "a measured one from the Crystallography Open Database"}, "values": {"mean_charges_e": {"C": 0.29, "H": 0.11, "O": -1.23, "N": -1.3}, "charges_of_unlike_sites_e": {"C1": -0.03, "C2": 1.05, "C3": 0.52, "C4": 0.34, "C5": -0.04, "C6": -0.05, "C7": -0.02, "C8": -0.05, "C9": 1.69, "C10": -0.04, "C11": 0.37, "C12": -0.02, "C13": -0.01, "H1": 0.07, "H2": 0.03, "H3": 0.09, "H4": 0.06, "H5": 0.05, "H6": 0.06, "H7": 0.05, "H8": 0.63, "H9": 0.06, "H10": 0.05, "H11": 0.1, "H12": 0.1, "N1": -1.27, "N2": -1.33}, "mean_basin_volumes_Å3": {"C": 10.1, "H": 6.2, "O": 18.4, "N": 12.5}}, "ground_state": {"method": "r²SCAN+rVV10", "program": "our DFT code", "energy_above_hull_meV_per_atom": 201, "magnetic_order": "none"}, "notes_on_the_results": {"notes": ["The basins leave out 2% of the cell, where the density is under 0.001 electrons per bohr³."]}, "run_times": {"this_property": ["Our DFT code, r²SCAN+rVV10 single point with Bader charges (58 atoms, 96 k-points): 44 s on 16 vCPUs (Intel Xeon)."]}}